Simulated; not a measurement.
{"material": "bilayer WSe₂", "family": "van der Waals bilayers", "design": {"layer": "WSe2"}, "joint": "bilayer WSe₂", "method": "Two layers in vacuum, at 0 K, with their atoms and lattice relaxed in r²SCAN+rVV10 (PAW, 500 eV, and 700 eV for the lattice). They are also pressed up to 1.2 Å closer and relaxed again, and the lower minimum is kept. Stiffnesses are those between the layers' centres of mass, with each plane of atoms free to move as a whole, and that for shear is the mean of two directions. The parted layers keep the joint's lattice. Where a crystal has two unlike gaps that alternate, only one is calculated. Band gaps are found on a k-mesh, where any spin–orbit shift is r²SCAN's, and any shift to HSE06 is interpolated from a mesh that may be coarser. Energies and forces have no spin–orbit coupling or dipole correction. No other stacking, magnetic order or charge-density wave is sought.", "check_against_measurements": {"summary": "Against the shear modes of few-layer graphene, hBN and 18 stacks of chalcogenides, measured by Raman scattering or pump and probe, the mean shear stiffness was 38% off in a change between two of them, and it met the check's bar only without Bi₂Te₃ (Zhao et al., 2014), which had been set aside beforehand. It was too low in every case, and by 26 to 62% in the tellurides, among them MnBi₂Te₄ (Bartram et al., 2022), the only magnet or ternary, and one crystal's softer direction was threefold off (Froehlicher et al., 2017). Against breathing modes the normal stiffness was too low in 17 of 20 crystals, and most of its error is from Bi₂Te₃ and MnBi₂Te₄, whose measurements others contradict. The gap was 0.15 Å wider on average than 26 bulk crystals' (Crystallography Open Database), or 0.08 Å without the four whose outermost atoms are pnictogens. The work of separation missed its bar, and at 0.19 J/m² off in a change did no better than predicting none.", "properties": {"shear stiffness": {"bar": "met", "least_change_taken_as_resolved": "40%"}, "normal stiffness": {"bar": "missed, with an error in a change of 76% on all 20 crystals, against a bar of 28%, and 104% for predicting no change", "least_change_taken_as_resolved": "80%"}, "gap between the layers": {"bar": "missed, with an error in a change of 0.33 Å, against a bar of 0.15, and 0.64 for predicting no change", "least_change_taken_as_resolved": "0.35 Å"}}, "failed": {"work of separation": "an error in a change of 0.19 J/m², against a bar of 0.10 and 0.19 for predicting no change"}}, "start": "The layers began as they lie in a measured crystal (the Crystallography Open Database's entry 9012193; Schutte et al., Journal of Solid State Chemistry, 1987). Their gap began at 3.14 Å. Once relaxed, they were pressed 1.2 Å closer and relaxed again, which led to the same energy, within 0.002 J/m².", "spins": "The calculation has no spin polarisation.", "k_mesh": [19, 19], "values": {"normal_stiffness_GPa_per_nm": 70.7, "breathing_mode_per_cm": 25.7, "breathing_mode_share_of_rigid_motion": 1.0, "shear_stiffness_GPa_per_nm": 24.4, "shear_modes_per_cm": [15.1, 15.1], "gap_between_outermost_nuclei_angstrom": 3.256, "nearest_atoms": "Se–Se", "nearest_distance_angstrom": 3.77, "work_of_separation_J_per_m2": 0.354, "rigid_pull_angstrom_and_J_per_m2": [[-0.359, 0.0694], [-0.179, 0.0141], [0.001, 0.0], [0.181, 0.0097], [0.361, 0.032], [0.541, 0.06], [0.721, 0.0896], [0.901, 0.1184], [1.081, 0.1452]], "one_layer_as_it_lies_in_the_joint": {"method": "HSE06 plus r²SCAN's spin–orbit shift", "band_gap_eV": 1.76}, "bilayer": {"method": "HSE06 plus r²SCAN's spin–orbit shift", "band_gap_eV": 1.75}}, "structure_before_relaxing": {"lattice_angstrom": [[3.282, 0.0, 0.0], [-1.641, 2.8423, 0.0], [0.0, 0.0, 25.92]], "symbols": ["W", "Se", "Se", "W", "Se", "Se"], "positions_angstrom": [[0.0, 1.895, 9.72], [1.641, 0.947, 11.391], [1.641, 0.947, 8.049], [1.641, 0.947, 16.2], [0.0, 1.895, 14.529], [0.0, 1.895, 17.871]], "layer": [0, 0, 0, 1, 1, 1]}, "structure": {"lattice_angstrom": [[3.2994, 0.0, 0.0], [-1.6497, 2.8573, 0.0], [0.0, 0.0, 25.92]], "symbols": ["W", "Se", "Se", "W", "Se", "Se"], "positions_angstrom": [[0.0, 1.905, 9.666], [1.65, 0.952, 11.332], [1.65, 0.952, 8.001], [1.65, 0.952, 16.253], [0.0, 1.905, 14.587], [0.0, 1.905, 17.918]], "layer": [0, 0, 0, 1, 1, 1]}, "run_times": ["r²SCAN+rVV10 relaxation of the lattice in the DFT code, 2 runs (6 atoms): 104 to 171 s each on 4 vCPUs (Intel Xeon).", "r²SCAN+rVV10 relaxation, 3 runs (3 to 6 atoms): 12 to 51 s each on 4 vCPUs (Intel Xeon).", "r²SCAN+rVV10 single points, 6 runs (6 atoms): 87 to 564 s each on 4 vCPUs (Intel Xeon).", "r²SCAN+rVV10 band edges, 4 runs (3 to 6 atoms): 4 to 6 s each on 16 vCPUs (Intel Xeon).", "r²SCAN spin–orbit band edges, 2 runs (3 to 6 atoms): 12 to 33 s each on 16 vCPUs (AMD EPYC, Intel Xeon).", "HSE06 band edges, 2 runs (3 to 6 atoms): 13 s each on 16 vCPUs (AMD EPYC, Intel Xeon)."]}